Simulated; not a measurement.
{"formula": "Ba3Sb2O6", "space_group": "P-1", "property": "surface energy and band edges", "of": {"face": "(0 1 -1)", "termination": "Ba, with O at 0.13 Å beneath it as cut"}, "method": {"name": "r²SCAN on a slab, with HSE06 for the band edges that are marked so", "program": "dft", "known_error": "In our tests on ten faces, ionisation energies were on average 0.4 eV off in HSE06 and 0.8 in r²SCAN, and up to 1.1 and 1.7 too low (MgO), and seven faces' affinities 0.3 and 0.4 eV off on average, and up to 0.9 and 1.2; the surface energy is untested."}, "notes": ["The band edges are the crystal's own, and leave out the face's states in the gap.", "The slab is bare and stoichiometric. A learned potential (PET-OMat) chose its cut and starting positions, from which r²SCAN relaxed it, with its middle held. A reconstruction may have been missed.", "The values leave out spin–orbit coupling.", "The remaining notes are on the crystal's structure and ground state.", "The gap in r²SCAN is typically 20 to 30% too narrow, by our tests."], "structure": {"cell": {"a": 6.166, "b": 9.799, "c": 12.159, "alpha": 105.02, "beta": 90.39, "gamma": 107.98}, "sites": [["Ba", "1a", 0, 0, 0], ["Ba", "2i", 0.1498, 0.2753, 0.7886], ["Ba", "2i", 0.2201, 0.3971, 0.2041], ["Ba", "2i", 0.3893, 0.7895, 0.4392], ["Ba", "2i", 0.4866, 0.966, 0.7996], ["Sb", "2i", 0.0453, 0.0986, 0.3777], ["Sb", "2i", 0.2387, 0.4956, 0.583], ["Sb", "2i", 0.3167, 0.6644, 0.9936], ["O", "2i", 0.0102, 0.5654, 0.3223], ["O", "2i", 0.0276, 0.1108, 0.22], ["O", "2i", 0.0664, 0.7487, 0.012], ["O", "2i", 0.2056, 0.9514, 0.3455], ["O", "2i", 0.2663, 0.0384, 0.6386], ["O", "2i", 0.3776, 0.7082, 0.6556], ["O", "2i", 0.3907, 0.68, 0.1516], ["O", "2i", 0.4353, 0.4184, 0.6584], ["O", "2i", 0.4365, 0.1616, 0.0205]], "relaxed_in": "r²SCAN", "starting_structure": "a measured one from the Crystallography Open Database", "slab": {"atoms": 99, "thickness_A": 24.9, "surface_cell": {"a": 6.17, "b": 13.48, "gamma": 103.1}}}, "values": {"surface_energy_J_per_m2": 0.53, "ionisation_energy_eV": 3.63, "electron_affinity_eV": 0.46, "ionisation_energy_hse06_eV": 4.01, "electron_affinity_hse06_eV": 0.23, "filled_surface_states_above_valence_top_eV": 0.38, "tensile_surface_stress_averaged_over_directions_N_per_m": -0.1, "outer_atoms_move_out_from_slab_middle_A": {"Ba": -0.07}}, "ground_state": {"method": "r²SCAN", "program": "dft", "energy_above_hull_meV_per_atom": 0, "magnetic_order": "none"}, "notes_on_the_results": {"notes": ["The cut breaks 12.3 Ba–O (2.63 to 2.89 Å) bonds per nm², besides 2.5 Ba–O (3.38 Å) contacts, for the two new faces together."]}, "run_times": {"this_property": ["The learned potential PET-OMat, first guess at the structure, which DFT may not use (33 atoms): 11 s on 4 vCPUs (Intel Xeon).", "The learned potential PET-OMat, screening and relaxations of candidate slabs, 4 runs: from 87 s (at most 128 atoms, 1 face) to 12 min (at most 128 atoms, 14 faces) on 16 vCPUs (AMD EPYC), summing to 24 min.", "r²SCAN relaxation in a fixed cell, 6 runs (cell with vacuum): from 21 s (33 atoms, 6 k-points, 7 steps) to 82 s (99 atoms, 3 k-points, 9 steps) on 16 vCPUs (AMD EPYC), summing to 5.1 min.", "r²SCAN single point, 11 runs: from 12 s (66 atoms, 2 k-points, cell with vacuum) to 71 s (99 atoms, 8 k-points, cell with vacuum) on 16 vCPUs (AMD EPYC), summing to 6.2 min.", "r²SCAN single point (33 atoms, 4 k-points, cell with vacuum): 24 s on 4 vCPUs (AMD EPYC).", "r²SCAN single point with band energies, 5 runs: from 9 s (33 atoms, 12 k-points, bands at 1 k-point) to 4.0 min (99 atoms, 8 k-points, bands at 17 k-points, cell with vacuum) on 16 vCPUs (AMD EPYC), summing to 8.3 min.", "HSE06 single point with band energies (33 atoms, 12 k-points, bands at 4 k-points): 40 s on 32 vCPUs (AMD EPYC).", "HSE06 single point, 3 runs (cell with vacuum): from 29 s (33 atoms, 4 k-points) to 1.8 min (66 atoms, 2 k-points) on 16 vCPUs, summing to 3.5 min.", "Together these used 13 vCPU-hours.", "These runs were for 3 cuts of its faces together."]}}